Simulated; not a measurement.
{"formula": "Y2TeSe2", "space_group": "Immm", "property": "point defect", "of": {"defect": "interstitial Y"}, "method": {"name": "HSE06 supercell at one k-point, with the atoms held where r²SCAN+rVV10 left them after a search in PBEsol, and corrected for its size", "program": "VASP 6.6.1, with our DFT code for the band gap and the permittivities, and pydefect 0.10.1 for the correction"}, "notes": ["Charges from +3 to −3 were calculated, in a supercell of 50 atoms whose images lie 12.0 Å apart. There, at one mean-value k-point, away from Γ, VASP relaxed 17 defect structures with PBEsol, and then, with r²SCAN+rVV10, the best at each charge that the defect held. A relaxation stops, often at its first step in the second functional, once it is predicted to gain under 4 meV more in the first or 8 meV in the second, and that gain is counted. One that runs out of steps may have up to 50 meV left. The size correction (after Kumagai and Oba) uses a static permittivity of 11.9 to 16.4 by axis.", "Each charge's spin was chosen at a k-point that splits degenerate levels, and in PBEsol unless another came close there, so a higher one may be the true one. Only its likeliest places were calculated, so a lower one may have been missed. Only the nearest neighbours are listed, so longer bonds may be left out.", "The remaining notes are on the crystal's structure and ground state.", "The gap in r²SCAN+rVV10 is typically 20 to 30% too narrow, by our tests.", "With spin–orbit coupling a gap in r²SCAN+rVV10 is usually too narrow, so it needn't be nearer the real one than the gap without."], "caution": "Some of these results are doubtful; see the notes after them.", "values": {"host_band_gap_eV": 2.14, "stable_charges": [3, 2, 1, 0], "transition_levels": [{"charges": "+3/+2", "above_valence_band_eV": 1.6, "below_conduction_band_eV": 0.54}, {"charges": "+2/+1", "above_valence_band_eV": null, "below_conduction_band_eV": null}, {"charges": "+1/0", "above_valence_band_eV": null, "below_conduction_band_eV": null}]}, "structure": {"cell": {"a": 4.225, "b": 5.631, "c": 13.301}, "sites": [["Y", "4i", 0, 0, 0.1658], ["Te", "2b", 0, 0.5, 0.5], ["Se", "4j", 0.5, 0, 0.3096]], "relaxed_in": "r²SCAN+rVV10", "starting_structure": "a calculated one, made by putting other elements into a structure from the Materials Project or the Crystallography Open Database and relaxing it with the learned potential PET-OMat"}, "ground_state": {"method": "r²SCAN+rVV10", "program": "our DFT code", "energy_above_hull_meV_per_atom": 14, "magnetic_order": "none"}, "notes_on_the_results": {"notes": ["VASP then ran HSE06 on five of the defect's structures and on the perfect cell, with the atoms held. Those are the states that were stable in r²SCAN or might become so, and the hybrid hasn't tested any other charge. The valence-band top is the perfect cell's highest level, moved by r²SCAN's step from its k-point to the true top, and the gap of 2.1 eV is HSE06's by our DFT code. These values leave out spin–orbit coupling, which narrows the ground state's gap by 0.15 eV.", "A carrier is widely spread in the hybrid. In so small a cell its exchange with itself and the size correction then make its level too deep, so that isn't settled.", "As the Fermi level rises through the gap, the defect's charge goes from +3 to +2, then +1, then 0. (+3/+2) lies 1.60 eV above the valence-band top and 0.54 eV below the conduction-band bottom. (+2/+1) isn't settled, and came out 1.85 eV above the valence-band top and 0.29 eV below the conduction-band bottom. (+1/0) isn't settled, and came out 2.07 eV above the valence-band top and 0.07 eV below the conduction-band bottom. No negative state was found to be stable in the gap (though the crossing (0/−1) lies only 0.18 eV inside the conduction band).", "Counting from the valence-band top, the study from r²SCAN+rVV10's energies, in the same gap, has (+3/+2) at 1.51 eV; (+2/+1) at 1.92 eV; (+1/0) not settled.", "At a charge of +3, it has 4 Se at 3.00 Å and 2 Te at 3.08 Å. At a charge of +2, with one unpaired electron and 37% of the atoms' spin on one Y, it has 4 Se at 3.02 to 3.05 Å and 2 Te at 3.12 Å. At a charge of +1, with two unpaired electrons and 31% of the atoms' spin on one Y, it has 4 Se at 3.03 Å and 2 Te at 3.15 Å. At a charge of 0, with one unpaired electron and 31% of the atoms' spin on one Y, it has 4 Se at 3.03 Å and 2 Te at 3.16 Å.", "At a charge of 0 a carrier has a wide orbital, which in so small a cell gains up to 0.08 eV too much by exchange with itself, so it may be bound that much less."], "on_the_method": {"known_error": "This sort of defect wasn't checked systematically, but donors' levels deeper than 0.1 eV were 0.3 eV from measured ones on average, and anion vacancies' 0.5 eV."}}, "run_times": {"this_property": ["Our DFT code, r²SCAN single point, 2 runs (5 atoms): 6 s (64 k-points) and 6 s (240 k-points) on 4 vCPUs.", "Our DFT code, r²SCAN single point with band energies, 2 runs (5 atoms, 64 k-points): 5 s (bands at 9 k-points) and 10 s (bands at 78 k-points) on 4 vCPUs.", "Our DFT code, HSE06 single point with band energies (5 atoms, 72 k-points, bands at 5 k-points): 83 s on 16 vCPUs (Intel Xeon).", "Our DFT code, r²SCAN single point with band energies (5 atoms, 135 k-points, bands at 4 k-points): 10 s on 4 vCPUs (Intel Xeon).", "Our DFT code, r²SCAN DFPT Γ-point phonons, permittivity and Born charges with their ground state (5 atoms, 96 k-points, further k-points of its own for the field's response): 27 s on 16 vCPUs (Intel Xeon).", "pydefect, finite-size charge corrections, 27 runs: 1 to 3 s each on 4 vCPUs (AMD EPYC), summing to 61 s.", "Its runs, timed or not, include those on the perfect crystal, and the semilocal search for the defect's structures."]}}